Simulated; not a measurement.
{"formula": "CaPtAl6", "space_group": "P4/mmm", "property": "orbital make-up of the electronic states", "method": {"name": "r²SCAN, with Löwdin's projections of the states", "program": "our DFT code", "known_error": "In our tests on 61 crystals, our DFT code and VASP agreed within 0.05 eV on a centre and 1 point on a share nine times in ten, but another choice of orbitals often changes a share by 10 to 60% of itself, and typically moves a centre by 0.1 eV, or by 0.3 for an early metal's d and 0.7 for a metal's p."}, "notes": ["Our DFT code projects the states on free atoms' orbitals, made orthogonal by Löwdin's method, and our own script averages over energy, so counts and shares are approximate.", "A shell's centre is the mean energy of the middle 80% of its filled states, over all its element's atoms, and its marks are the means around their 10% and 90% points. Its count includes its share of the bonds, so a formally empty shell has one too.", "Energies are from the Fermi level, and states are counted down to −12 eV, or −17 for Al 3p. A shell may have gaps between its marks, so its centre is a mean and needn't be a level. Weight in a distant band can pull a mark far out, and the centre too.", "Densities of states are of both spins, and are converged to about 5%, except beside narrow peaks and in dips. Those at the Fermi level are averaged over about 0.1 eV, so beside a steep edge they take in its tail.", "The rest of the states lies in shells that aren't named, such as most elements' outer s, or in no orbital, as between the atoms. Most metals' empty p shells aren't projected on, so their neighbours' counts and shares take in part of that weight.", "The empty d shell of Ca is projected on for the shares, and not for the counts.", "The d shell of Ca is wide enough to take in part of the neighbours' states, so its weight at the Fermi level can be too high.", "These states are calculated without spin–orbit coupling, which would split Pt 5d."], "structure": {"cell": {"a": 4.24, "c": 8.615}, "sites": [["Ca", "1a", 0, 0, 0], ["Pt", "1b", 0, 0, 0.5], ["Al", "2h", 0.5, 0.5, 0.148], ["Al", "4i", 0, 0.5, 0.3349]], "relaxed_in": "r²SCAN", "starting_structure": "a calculated one from the Open Quantum Materials Database"}, "values": {"filled_shells": {"Pt 5d": {"electrons_per_atom": 9.1, "centre_eV": -4.57, "lower_mark_eV": -6.0, "upper_mark_eV": -2.6}, "Al 3p": {"electrons_per_atom": 2.3, "centre_eV": -3.28, "lower_mark_eV": -7.3, "upper_mark_eV": -0.7}}, "states_at_the_fermi_level_per_eV_per_atom": 0.31, "mean_states_per_eV_per_atom_in_ranges_from_the_fermi_level": {"−1.5 to 0 eV": 0.37, "−0.3 to 0 eV": 0.33, "0 to 0.3 eV": 0.28, "0 to 1.5 eV": 0.22}, "shares_at_the_fermi_level_percent": {"Al 3p": 72, "Ca 3d": 11, "Pt 5d": 4, "the rest": 14}, "states_at_the_fermi_level_per_eV_per_atom_of_its_element": {"Ca 3d": 0.27, "Pt 5d": 0.094, "Al 3p": 0.3}}, "ground_state": {"method": "r²SCAN", "program": "our DFT code", "energy_above_hull_meV_per_atom": 25, "magnetic_order": "none"}, "notes_on_the_results": {"notes": ["Within 1.5 eV of the Fermi level the density of states, per eV and atom and averaged over about 0.1 eV, is highest (0.51) at the lower end of that range. Within 1.5 eV of the Fermi level it is lowest (0.15) at +0.75 eV."]}, "run_times": {"this_property": ["Our DFT code, r²SCAN single point with density of states, 2 runs (8 atoms, 324 k-points, 2,048-point k-mesh for the density of states): 9 to 10 s each on 16 vCPUs (AMD EPYC).", "Of these, the runs added for the analysis of the shells (methods run: r²SCAN) used 2.4 vCPU-minutes.", "Of these, the runs added for the analysis of the Fermi level (methods run: r²SCAN) used 2.7 vCPU-minutes.", "A calculation may also rest on runs that weren't added for it."]}}